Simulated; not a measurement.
{"formula": "C15H13ClN2O2", "space_group": "P-1", "property": "electric field gradients and quadrupole couplings", "method": {"name": "r²SCAN+rVV10", "program": "dft", "known_error": "In our tests on 74 crystals, 83 quadrupole couplings of various elements lay typically 10% from the measured ones, and within 25% four times in five, though small ones can be far off."}, "notes": ["The gradients are for atoms at rest. Vzz is the tensor's principal value of largest size. A coupling is the size of eQVzz/h, for the isotope's tabulated quadrupole moment Q (Stone, IAEA, INDC(NDS)-0833, 2021). A site's number counts its element's sites in the structure's order.", "Our tests had no ²H, and no ¹⁴N in a molecule. Where water or a CH₃, NH₃ or NH₄ group turns, a measured coupling is an average, and can be far smaller.", "The remaining notes are on the crystal's structure and ground state.", "In a crystal of molecules, the gap in r²SCAN+rVV10 was typically 35 to 45% narrower than by G₀W₀ in our tests."], "values": {"sites": {"C1": {"Vzz_1e21_V_per_m2": 3.09, "asymmetry": 0.13}, "C2": {"Vzz_1e21_V_per_m2": 1.72, "asymmetry": 0.5}, "C3": {"Vzz_1e21_V_per_m2": 2.88, "asymmetry": 0.4}, "C4": {"Vzz_1e21_V_per_m2": -3.43, "asymmetry": 0.04}, "C5": {"Vzz_1e21_V_per_m2": 1.87, "asymmetry": 0.31}, "C6": {"Vzz_1e21_V_per_m2": 2.38, "asymmetry": 0.2}, "C7": {"Vzz_1e21_V_per_m2": 3.23, "asymmetry": 0.17}, "C8": {"Vzz_1e21_V_per_m2": 2.95, "asymmetry": 0.03}, "C9": {"Vzz_1e21_V_per_m2": 3.1, "asymmetry": 0.25}, "C10": {"Vzz_1e21_V_per_m2": -3.42, "asymmetry": 0.72}, "C11": {"Vzz_1e21_V_per_m2": 2.54, "asymmetry": 0.3}, "C12": {"Vzz_1e21_V_per_m2": 3.09, "asymmetry": 0.13}, "C13": {"Vzz_1e21_V_per_m2": 2.99, "asymmetry": 0.5}, "C14": {"Vzz_1e21_V_per_m2": 4.75, "asymmetry": 0.11}, "C15": {"Vzz_1e21_V_per_m2": 1.8, "asymmetry": 0.53}, "H1": {"Vzz_1e21_V_per_m2": 2.87, "asymmetry": 0.06, "isotope": "2H", "quadrupole_coupling_size_MHz": 0.198, "highest_NQR_line_MHz": 0.152}, "H2": {"Vzz_1e21_V_per_m2": 2.65, "asymmetry": 0.08, "isotope": "2H", "quadrupole_coupling_size_MHz": 0.183, "highest_NQR_line_MHz": 0.141}, "H3": {"Vzz_1e21_V_per_m2": 2.9, "asymmetry": 0.23, "isotope": "2H", "quadrupole_coupling_size_MHz": 0.201, "highest_NQR_line_MHz": 0.162}, "H4": {"Vzz_1e21_V_per_m2": 2.84, "asymmetry": 0.07, "isotope": "2H", "quadrupole_coupling_size_MHz": 0.196, "highest_NQR_line_MHz": 0.151}, "H5": {"Vzz_1e21_V_per_m2": 2.8, "asymmetry": 0.08, "isotope": "2H", "quadrupole_coupling_size_MHz": 0.194, "highest_NQR_line_MHz": 0.149}, "H6": {"Vzz_1e21_V_per_m2": 2.93, "asymmetry": 0.09, "isotope": "2H", "quadrupole_coupling_size_MHz": 0.202, "highest_NQR_line_MHz": 0.156}, "H7": {"Vzz_1e21_V_per_m2": 2.85, "asymmetry": 0.07, "isotope": "2H", "quadrupole_coupling_size_MHz": 0.197, "highest_NQR_line_MHz": 0.151}, "H8": {"Vzz_1e21_V_per_m2": 2.93, "asymmetry": 0.07, "isotope": "2H", "quadrupole_coupling_size_MHz": 0.202, "highest_NQR_line_MHz": 0.155}, "H9": {"Vzz_1e21_V_per_m2": 2.85, "asymmetry": 0.05, "isotope": "2H", "quadrupole_coupling_size_MHz": 0.197, "highest_NQR_line_MHz": 0.15}, "H10": {"Vzz_1e21_V_per_m2": 2.71, "asymmetry": 0.07, "isotope": "2H", "quadrupole_coupling_size_MHz": 0.187, "highest_NQR_line_MHz": 0.144}, "H11": {"Vzz_1e21_V_per_m2": 2.72, "asymmetry": 0.09, "isotope": "2H", "quadrupole_coupling_size_MHz": 0.188, "highest_NQR_line_MHz": 0.145}, "H12": {"Vzz_1e21_V_per_m2": 2.87, "asymmetry": 0.07, "isotope": "2H", "quadrupole_coupling_size_MHz": 0.199, "highest_NQR_line_MHz": 0.152}, "H13": {"Vzz_1e21_V_per_m2": 2.73, "asymmetry": 0.11, "isotope": "2H", "quadrupole_coupling_size_MHz": 0.189, "highest_NQR_line_MHz": 0.146}, "O1": {"Vzz_1e21_V_per_m2": -14.9, "asymmetry": 0.32, "isotope": "17O", "quadrupole_coupling_size_MHz": 9.22, "highest_NQR_line_MHz": 2.71}, "O2": {"Vzz_1e21_V_per_m2": 17.2, "asymmetry": 0.64, "isotope": "17O", "quadrupole_coupling_size_MHz": 10.6, "highest_NQR_line_MHz": 2.98}, "N1": {"Vzz_1e21_V_per_m2": -7.74, "asymmetry": 0.74, "isotope": "14N", "quadrupole_coupling_size_MHz": 3.83, "highest_NQR_line_MHz": 3.58}, "N2": {"Vzz_1e21_V_per_m2": -10.8, "asymmetry": 0.36, "isotope": "14N", "quadrupole_coupling_size_MHz": 5.35, "highest_NQR_line_MHz": 4.5}, "Cl": {"Vzz_1e21_V_per_m2": 35.4, "asymmetry": 0.14, "Vzz_axis": "towards a neighbouring C", "isotope": "35Cl", "quadrupole_coupling_size_MHz": 69.8, "highest_NQR_line_MHz": 35.0}}}, "structure": {"cell": {"a": 4.967, "b": 10.791, "c": 12.515, "alpha": 106.13, "beta": 94.62, "gamma": 93.42}, "sites": [["C", "2i", 0.0063, 0.0921, 0.3886], ["C", "2i", 0.052, 0.0995, 0.8166], ["C", "2i", 0.0767, 0.1997, 0.9226], ["C", "2i", 0.1509, 0.0042, 0.2052], ["C", "2i", 0.1785, 0.0996, 0.3081], ["C", "2i", 0.1978, 0.0084, 0.6327], ["C", "2i", 0.2255, 0.1027, 0.7347], ["C", "2i", 0.2687, 0.6971, 0.3355], ["C", "2i", 0.3021, 0.6121, 0.2325], ["C", "2i", 0.3558, 0.4854, 0.6796], ["C", "2i", 0.387, 0.4006, 0.5762], ["C", "2i", 0.4249, 0.6909, 0.4308], ["C", "2i", 0.4728, 0.5697, 0.8884], ["C", "2i", 0.5017, 0.1143, 0.1408], ["C", "2i", 0.4917, 0.5201, 0.2231], ["H", "2i", 0.0341, 0.1656, 0.4687], ["H", "2i", 0.0954, 0.7912, 0.0276], ["H", "2i", 0.1099, 0.3871, 0.0869], ["H", "2i", 0.1224, 0.7686, 0.3409], ["H", "2i", 0.184, 0.6171, 0.1572], ["H", "2i", 0.3342, 0.1789, 0.3252], ["H", "2i", 0.2672, 0.4084, 0.5025], ["H", "2i", 0.3323, 0.0139, 0.5698], ["H", "2i", 0.3811, 0.1824, 0.753], ["H", "2i", 0.3471, 0.8825, 0.7901], ["H", "2i", 0.4017, 0.2042, 0.1589], ["H", "2i", 0.3994, 0.7568, 0.5116], ["H", "2i", 0.4035, 0.8989, 0.9364], ["O", "2i", 0.2503, 0.587, 0.9238], ["O", "2i", 0.3059, 0.0061, 0.122], ["N", "2i", 0.2918, 0.3672, 0.0553], ["N", "2i", 0.2955, 0.276, 0.9554], ["Cl", "2i", 0.1347, 0.6054, 0.6828]], "relaxed_in": "r²SCAN+rVV10", "starting_structure": "a measured one from the Crystallography Open Database"}, "ground_state": {"method": "r²SCAN+rVV10", "program": "dft", "energy_above_hull_meV_per_atom": 284, "magnetic_order": "none"}, "notes_on_the_results": {"notes": ["By Löwdin's projections, Cl's p orbital along the axis of Vzz holds 1.28 electrons, and the two across it 1.94 each on average. These counts move charge from anions to cations, so they compare only between sites with like neighbours, and to about 0.03 electron. In our tests such counts followed large changes of a gradient, but not always those of about 10%.", "The remaining notes are on the crystal's structure and ground state.", "Its volume ends 7% smaller and its cell's b ends 6% shorter than in the measured structure from which it began. The calculation leaves out thermal and zero-point expansion."]}, "run_times": {"this_property": ["r²SCAN+rVV10 single point with electric field gradients (66 atoms, 72 k-points): 27 s on 16 vCPUs (AMD EPYC).", "r²SCAN+rVV10 single point (66 atoms, 72 k-points): 47 s on 16 vCPUs (AMD EPYC).", "Together these used 20 vCPU-minutes."]}}